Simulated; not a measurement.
{"formula": "Pb2(HF2)F3", "space_group": "Cmcm", "property": "spin–orbit splittings at the band edges", "method": {"name": "r²SCAN with spin–orbit coupling", "program": "dft", "known_error": "In our tests on 11 semiconductors with no atom heavier than tellurium, r²SCAN's split-off energies were typically 5% under the measured ones (in Carrier and Wei, arXiv:cond-mat/0403409), while its gaps are usually too narrow, and its spin splittings have had only one test against measurement (Sakano et al., arXiv:1205.3005)."}, "notes": ["The bands, and so the gap, were made self-consistent with spin–orbit coupling, with no atom moved.", "The crystal has an inversion, which with time reversal keeps every level twofold, so no band's spins are split.", "The ground state's gap with the coupling is from another run, whose band edges were sought in another way.", "Coordinates of k are in the reciprocal axes of the conventional cell.", "The remaining notes are on the crystal's structure and ground state.", "Without spin–orbit coupling, the gap in r²SCAN+rVV10 of a halide of Tl or Pb is typically about 10% too narrow.", "With spin–orbit coupling a gap in r²SCAN+rVV10 is usually too narrow, so it needn't be nearer the real one than the gap without."], "structure": {"cell": {"a": 4.581, "b": 15.199, "c": 9.929}, "sites": [["Pb", "8f", 0, 0.1462, 0.0282], ["H", "4c", 0, 0.9973, 0.25], ["F", "4c", 0, 0.1809, 0.25], ["F", "8f", 0, 0.0025, 0.6362], ["F", "8f", 0, 0.3041, 0.5262]], "relaxed_in": "r²SCAN+rVV10", "starting_structure": "a calculated one from the Alexandria database"}, "values": {"r²SCAN_gap_without_the_coupling_eV": 4.5, "r²SCAN_gap_with_the_coupling_eV": 4.2, "valence_top_at": "near k = (0.44, 0.06, 0)", "conduction_bottom_at": "near k = (0.42, 0, 0)", "valence_spin_splitting_meV": 0, "valence_spin_splitting_coefficient_α_eV_Å": 0, "conduction_spin_splitting_meV": 0, "conduction_spin_splitting_coefficient_α_eV_Å": 0}, "ground_state": {"method": "r²SCAN+rVV10", "program": "dft", "energy_above_hull_meV_per_atom": 134, "magnetic_order": "none"}, "notes_on_the_results": {"notes": ["Without the coupling, neither edge is a threefold level that lies clear of the other bands, so no split-off energy is given."]}, "run_times": {"this_property": ["r²SCAN single point, 2 runs (16 atoms): 13 s (45 k-points) and 19 s (120 k-points) on 4 vCPUs (Intel Xeon).", "r²SCAN single point with band energies (16 atoms, 45 k-points, bands at 50 k-points): 6 s on 16 vCPUs (Intel Xeon).", "r²SCAN single point with band energies, 2 runs (16 atoms, 45 k-points): 13 s (bands at 7 k-points) and 18 s (bands at 23 k-points) on 4 vCPUs (Intel Xeon).", "r²SCAN+SOC single point with band energies (16 atoms, 45 k-points, with a search for the band edges over many further k-points): 12 s on 16 vCPUs (Intel Xeon).", "Together these used 9.0 vCPU-minutes."]}}